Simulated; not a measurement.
{"formula": "Sr5Sn3", "space_group": "I4/mcm", "property": "surface energy and work function", "of": {"face": "(0 0 1)", "termination": "half a plane of Sn, with 2 Sr at 1.81 Å beneath it as cut"}, "method": {"name": "r²SCAN on a slab", "program": "dft", "known_error": "In our r²SCAN tests, work functions were 0.2 eV too low on average and up to 0.7 (37 faces of 16 crystals), and five elements' mean surface energies within 21% of measurement; compounds' are untested."}, "notes": ["The surface stress is rough: in our test on one face of a metal, it went from 0.8 to 1.9 N/m with the mesh and the thickness.", "The cut leaves half of one plane on each side, and a face that ends in a whole plane can have very different values.", "The cut breaks 13.5 Sr–Sn (3.64 to 4.11 Å) and 5.4 Sr–Sr (4.01 Å) bonds per nm², for the two new faces together.", "The slab is bare and stoichiometric. A learned potential (PET-OMat) chose its cut and starting positions, from which r²SCAN relaxed it. A reconstruction may have been missed, and no other thickness was tried.", "The values leave out spin–orbit coupling."], "caution": "The crystal's structure or ground state is in some doubt; see the notes after the results.", "values": {"surface_energy_J_per_m2": 0.67, "work_function_eV": 3.6, "tensile_surface_stress_averaged_over_directions_N_per_m": -0.7, "outer_atoms_move_out_from_slab_middle_A": {"Sn": -0.59}}, "structure": {"cell": {"a": 8.608, "c": 16.438}, "sites": [["Sr", "4c", 0, 0, 0], ["Sr", "16l", 0.1787, 0.6787, 0.1401], ["Sn", "4a", 0, 0, 0.25], ["Sn", "8h", 0.3803, 0.8803, 0]], "relaxed_in": "r²SCAN", "starting_structure": "a measured one from the Crystallography Open Database", "slab": {"atoms": 32, "thickness_A": 16.4, "surface_cell": {"a": 8.61, "b": 8.61, "gamma": 90.0}}}, "ground_state": {"method": "r²SCAN", "program": "dft", "energy_above_hull_meV_per_atom": 4, "magnetic_order": "none"}, "notes_on_the_results": {"notes": ["Another cut of this face gives 0.77 J/m², as the mean of its two sides.", "The remaining notes are on the crystal's structure and ground state.", "The ground state's bands, in r²SCAN, touch or overlap only slightly, and that functional can close a real gap.", "Spin–orbit coupling takes the ground state's density of states at the Fermi level from 0.17 to 0.12 per eV per atom."]}, "run_times": {"this_property": ["The learned potential PET-OMat, first guess at the structure, which DFT may not use (16 atoms): 8 s on 4 vCPUs (AMD EPYC).", "The learned potential PET-OMat, screening and relaxations of candidate slabs, 3 runs (at most 112 atoms): from 42 s (1 face) to 5.6 min (14 faces) on 16 vCPUs, summing to 8.2 min.", "r²SCAN relaxation in a fixed cell, 6 runs (cell with vacuum): from 37 s (32 atoms, 25 k-points, 4 steps) to 2.5 min (64 atoms, 12 k-points, 5 steps) on 16 vCPUs (AMD EPYC), summing to 10 min.", "r²SCAN single point, 10 runs: from 34 s (32 atoms, 49 k-points, cell with vacuum) to 4.9 min (32 atoms, 42 k-points, cell with vacuum) on 16 vCPUs, summing to 19 min.", "Together these used 9.9 vCPU-hours.", "These runs were for 6 cuts of its faces together."]}}